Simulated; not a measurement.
{"formula": "BaZrS3", "space_group": "Pnma", "property": "relaxed structure and ground state", "method": {"name": "vdW-DF3-opt2", "program": "VASP 6.6.1", "in_general": "The crystal is relaxed with density functional theory in VASP, a plane-wave PAW code, using vdW-DF3-opt2, a nonlocal van der Waals functional, with spin. DFT starts from a learned potential's guess (PET-MAD or PET-OMat) where that lies near the starting structure, and from the starting structure too where the guess goes far. A few collinear magnetic orders are tried wherever a moment survives, and the relaxation keeps the starting symmetry unless such an order lowers it. All this is at 0 K, for perfectly ordered crystals, without zero-point energy, spin–orbit coupling or a Hubbard U. VASP gives the energies, forces and stresses, and our own optimiser moves the atoms and the cell, with the stress corrected for the finite cutoff."}, "values": {"volume_Å3_per_atom": 24.65, "density_g_per_cm3": 4.37, "formation_energy_eV_per_atom": -1.978, "band_gap_eV": 1.0, "least_direct_gap_eV": 1.0, "magnetic_order": "none"}, "structure": {"cell": {"a": 7.097, "b": 9.972, "c": 6.967}, "sites": [["Ba", "4c", 0.0525, 0.25, 0.4884], ["Zr", "4a", 0, 0, 0], ["S", "4c", 0.4952, 0.25, 0.5654], ["S", "8d", 0.2075, 0.5341, 0.707]], "relaxed_in": "vdW-DF3-opt2", "starting_structure": "a calculated one from the Materials Project", "before_relaxation": {"space_group": "Pnma", "cell": {"a": 7.134, "b": 10.042, "c": 7.064}, "sites": [["Ba", "4c", 0.043, 0.25, 0.4912], ["Zr", "4a", 0, 0, 0], ["S", "4c", 0.4942, 0.25, 0.5609], ["S", "8d", 0.2133, 0.5318, 0.7134]]}}, "notes_on_the_results": {"notes": ["Relaxed BaZrS₃: space group Pnma, 20 atoms in the primitive cell, 24.65 Å³ per atom, 4.37 g/cm³", "Neighbours: Ba has 10 S (8 at 3.14 to 3.40 and 2 at 3.88 to 3.99 Å) [2 more S at 4.30 Å]. Zr has 6 S (2 at 2.53, 2 at 2.54 and 2 at 2.55 Å) [ZrS₆ octahedron]. S1 has 2 Zr at 2.53 Å (159° apart) and 4 Ba (2 at 3.14 to 3.19 and 2 at 3.88 to 3.99 Å). S2 has 2 Zr at 2.54 and 2.55 Å (155° apart) and 3 Ba (1 at 3.14, 1 at 3.37 and 1 at 3.40 Å).", "Formation energy: −1.978 eV per atom, from bcc Ba (space group Im-3m), hcp Zr (space group P6_3/mmc) and orthorhombic S₈ (space group Fddd).", "Magnetism: no moments survive from a start with parallel spins.", "Band gap (vdW-DF3-opt2): 1.00 eV, direct, at Γ."]}, "run_times": {"this_calculation": ["VASP, vdW-DF3-opt2 single point, 3 runs (20 atoms): from 1.9 min (36 k-points) to 3.6 min (64 k-points) on 32 vCPUs (AMD EPYC), summing to 7.7 min.", "The learned potential PET-OMat, finite-difference Hessian to precondition DFT's relaxation, 2 runs (20 atoms): 8 to 9 s each on 4 vCPUs (Intel Xeon).", "VASP, vdW-DF3-opt2 relaxation, 2 runs (20 atoms, 3 steps): 4.0 min (18 k-points) and 4.7 min (24 k-points) on 32 vCPUs.", "VASP, vdW-DF3-opt2 single point with band energies (20 atoms, 24 k-points, bands at 92 k-points): 6.8 min on 32 vCPUs (AMD EPYC).", "Together these used 12 vCPU-hours."]}}